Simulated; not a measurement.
{"formula": "Dy2Ni2Sn", "space_group": "P4/mbm", "property": "plasma frequency and Fermi velocity", "method": {"name": "r²SCAN", "program": "Our DFT code and BoltzTraP2 26.3.1", "known_error": "In our tests on 28 metals, its plasma frequencies missed the measured ones by 13% in the median and were mostly too high, most of all in the magnets Fe and FeSn, at 1.7 and 2.6 times the measured."}, "notes": ["BoltzTraP2 interpolated the bands from 700 irreducible k-points. The sums over the Fermi surface are at 300 K, without spin–orbit coupling. The plasma frequency is Drude's, unscreened. All electrons are taken to have one mean free path λ, which isn't calculated. Correlations that make electrons heavier are left out.", "The remaining notes are on the crystal's structure and ground state.", "A real form can lie above another if it is made at high pressure or temperature. DFT can also misrank two forms, as r²SCAN puts rutile above anatase, and hcp Co above bcc.", "Dy is calculated as trivalent, with its 4f electrons held in the core, so their moment and levels are left out. Its PAW file is pslibrary's, regenerated with an added f projector that was set by agreement with VASP.", "The ground state's values with spin–orbit coupling are our DFT code's without it, plus the changes that VASP finds in r²SCAN, since our DFT code can't add it with our PAW files that hold 4f electrons in the core."], "values": {"plasma_frequency_eV": 4.04, "rms_fermi_velocity_1e5_m_per_s": 4.75, "resistivity_times_mean_free_path_1e-16_ohm_m2": 15.4, "lowest_plasma_frequency_eV": 3.31, "highest_plasma_frequency_eV": 5.21, "resistivity_times_mean_free_path_along_best_axis_1e-16_ohm_m2": 10.3, "resistivity_times_mean_free_path_along_worst_axis_1e-16_ohm_m2": 20.3}, "structure": {"cell": {"a": 7.302, "c": 3.65}, "sites": [["Dy", "4g", 0.1749, 0.6749, 0], ["Ni", "4h", 0.3804, 0.8804, 0.5], ["Sn", "2b", 0, 0, 0.5]], "relaxed_in": "r²SCAN", "starting_structure": "a calculated one from the Materials Project"}, "ground_state": {"method": "r²SCAN", "program": "our DFT code", "energy_above_hull_meV_per_atom": 20, "magnetic_order_without_4f_moments": "none"}, "notes_on_the_results": {"notes": ["The plasma frequency is 3.31 eV in the ab plane and 5.21 along c, with a root mean square of 4.04. On their own k-mesh, these sums have 0.54 states per eV and atom at the Fermi level.", "The resistivity times λ is 20.3 × 10⁻¹⁶ Ω m² in the ab plane and 10.3 along c, with a harmonic mean of 15.4.", "The remaining notes are on the crystal's structure and ground state.", "The crystal lies 20 meV per atom above another structure of this formula, one built by analogy with a form of Dy₂Ni₂In, in space group Cmmm."]}, "run_times": {"this_property": ["Our DFT code, r²SCAN single point with band energies (10 atoms, 224 k-points, bands at 54 k-points): 19 s on 4 vCPUs (AMD EPYC).", "Our DFT code, r²SCAN single point with band energies, 6 runs (10 atoms, 224 k-points): from 11 s (bands at 120 k-points) to 22 s (bands at 700 k-points) on 16 vCPUs (AMD EPYC), summing to 95 s.", "BoltzTraP2, band interpolation and Boltzmann transport, 4 runs (10 atoms, 10 bands): from 3 s (54 irreducible k-points) to 7 s (700 irreducible k-points) on 4 vCPUs (Intel Xeon), summing to 18 s.", "Together these used 28 vCPU-minutes."]}}